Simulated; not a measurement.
{"material": "amorphous SiO₂/largely crystalline HfO₂ with an oxide layer of 75% Ag and 25% Ti", "family": "dipole layers between amorphous silica and largely crystalline hafnia", "design": {"dopant": "Ag", "codopant": "Ti", "share": 25}, "added_cations_1e14_per_cm2": {"Ag": 5.44, "Ti": 1.81}, "method": "Learned potentials made this structure. NEP89 quenched the two films, and PET-MAD relaxed them, and then, with every mass set to 25 u, melted the middle of the stack at 5000 K, held it at 3200 K for 4.5 ps, cooled it to 1400 K in 9 ps and then to 100 K, and relaxed it. r²SCAN at 500 eV (PAW, Γ point, dipole correction) then relaxed it for up to 12 steps, towards 0.12 eV/Å. Atoms tagged 0 stayed where the potentials put them, and those tagged 2 moved as one body. The undoped stacks' and crystalline oxides' values were calculated beforehand in the DFT code, with the same PAW files. A threshold shift is the vacuum step of a blank, which is the same stack with a layer of HfO₂, less this stack's.", "check_against_measurements": "This method missed its check: for six elements, differences between mean shifts were 0.32 V off, where 0.25 was allowed and predicting no change gives 0.44. That supports a large change's direction, and not its size. The other quantities are unchecked. No measured shift was compared for Ag. Measured with Ti alone, in other stacks: about +0.25 V for 1 nm of its oxide (Maeng et al., Applied Physics Letters 96, 082905, 2010).", "limits": "There is no silicon channel, gate metal or fixed charge, and the layer was put at the interface by hand. The potentials have no explicit long-range electrostatics. PET-MAD's energies favour large dipoles more than r²SCAN's do, so it probably exaggerates differences between layers. The slab's free faces can set its gap. The melt's height is fixed by an assumed volume for each oxide, which the added thickness mostly repeats.", "note": "This is one small glass. Its step scatters from glass to glass by 0.6 to 1.2 V, depending on the layer, so only the mean of many is a prediction. A state's shares are as the DFT code divides it among the atoms, and another division would give other shares.", "zero_of_the_shifts": "The blank only adds HfO₂ to HfO₂, which should shift nothing, yet its vacuum step lies 0.26 ± 0.05 V from that of the stack with no layer, for an unknown cause. So the zero of these shifts is unsure by about that much, and those from the blank were mostly more negative than the measured ones.", "threshold_shift_of_all_cells_V": {"mean": -0.882, "standard_error": 0.079, "cells": 122, "mean_from_the_stack_with_no_layer": -0.603}, "r2SCAN": {"vacuum_step_hafnia_less_silica_eV": -2.231, "slab_gap_eV": 1.363, "highest_filled_state_shares": {"O": 0.39, "Si": 0.02, "Hf": 0.0, "Ag": 0.57, "Ti": 0.01}, "lowest_empty_state_shares": {"O": 0.19, "Si": 0.01, "Hf": 0.04, "Ag": 0.02, "Ti": 0.74}, "threshold_shift_V": 1.086, "largest_force_left_eV_per_angstrom": 0.097, "dopants": {"Ag": {"effective_coordination_number": 2.69, "oxygen_bond_angstrom": 2.216, "share_of_its_oxygens_on_Si": 0.62, "share_of_its_oxygens_on_Hf": 0.38}, "Ti": {"effective_coordination_number": 4.13, "oxygen_bond_angstrom": 1.854, "share_of_its_oxygens_on_Si": 0.22, "share_of_its_oxygens_on_Hf": 0.67}}, "Si_O_Si_bridges": 44, "oxygens_on_one_Si": 8, "O_O_bonds": 0}, "structure_from_the_learned_potentials": {"cell_angstrom": [10.5, 10.5, 29.0], "elements": "O O O O O O O O O Si O O Si Si O Si Si Si O O O O O O O Si O O O O O Si O O O O O O O O O O Si Si Si O Si O O O Si O O O Si Si O O Si Si Si O Si O Si Si O O Si O Si Si O Hf O O Hf Hf Hf O O Hf Hf O O O O Hf O O O O Hf Hf Hf Hf Hf O O O O Hf Hf O O O Hf O Hf O O O Hf Hf O O Hf O O Hf O Hf O O O Hf Hf O O O O O O Hf O O O O O O O O O O Ag O O Ag O Ag O Ag Ag Ti O O O Ag Ti", "tags": "011011101101010001010010001001110010000111001101111111010001000001001111211122121221111211221111112221122222122211212222221212211111221222121111111111111111111", "positions_angstrom": [[2.528, 2.356, 7.977], [4.261, 9.144, 9.517], [9.615, 0.401, 10.653], [9.384, 2.866, 5.704], [1.311, 1.962, 10.198], [10.135, 5.341, 12.433], [7.787, 9.326, 12.895], [5.701, 1.542, 8.362], [4.739, 1.734, 10.813], [3.334, 7.773, 9.623], [9.777, 0.232, 5.974], [2.677, 7.968, 11.139], [1.121, 2.605, 8.751], [7.259, 0.286, 13.415], [4.651, 5.591, 5.434], [5.046, 5.304, 8.588], [5.757, 1.38, 6.749], [8.744, 9.862, 9.827], [10.267, 6.33, 7.789], [7.758, 4.208, 12.085], [6.161, 8.542, 8.092], [0.676, 4.146, 8.594], [2.03, 8.746, 13.689], [8.3, 8.687, 6.422], [2.06, 7.514, 8.575], [2.782, 2.344, 6.358], [3.41, 10.352, 12.118], [6.246, 7.569, 5.649], [6.214, 5.723, 7.556], [7.131, 10.22, 9.719], [8.825, 8.472, 10.644], [8.774, 5.428, 11.616], [2.756, 3.814, 5.67], [6.211, 10.37, 6.275], [7.228, 2.35, 10.313], [10.495, 1.789, 7.909], [9.468, 9.701, 8.428], [2.093, 6.323, 6.265], [4.251, 1.66, 6.136], [4.525, 8.018, 13.093], [9.667, 2.835, 11.208], [6.243, 8.203, 10.893], [6.706, 8.83, 6.595], [8.045, 3.649, 6.29], [3.266, 8.795, 12.558], [3.996, 2.262, 13.318], [3.29, 5.213, 6.253], [3.247, 9.143, 16.108], [0.746, 1.127, 12.61], [4.426, 6.539, 9.507], [4.433, 1.108, 12.309], [5.441, 4.011, 9.477], [8.01, 1.595, 12.774], [7.896, 6.682, 12.186], [1.117, 7.121, 7.303], [8.105, 2.707, 11.599], [1.428, 1.684, 5.709], [7.371, 4.934, 5.462], [9.78, 4.975, 8.556], [0.123, 1.52, 11.216], [6.162, 5.963, 5.951], [6.855, 2.518, 6.314], [9.676, 9.382, 6.857], [8.59, 4.231, 7.73], [10.389, 1.69, 6.278], [5.915, 9.087, 9.579], [3.717, 4.89, 7.783], [0.492, 8.458, 6.612], [2.052, 8.408, 15.309], [9.107, 5.387, 9.995], [5.724, 2.416, 9.732], [7.641, 8.184, 11.728], [3.546, 9.067, 23.566], [3.435, 4.299, 18.144], [3.816, 2.744, 19.348], [5.43, 8.172, 17.889], [1.797, 2.666, 23.136], [1.797, 7.915, 23.133], [0.113, 4.209, 18.143], [7.049, 6.626, 23.502], [1.775, 2.97, 18.008], [3.546, 5.251, 22.035], [5.297, 7.914, 23.134], [7.043, 3.085, 16.26], [1.812, 5.562, 17.971], [8.999, 2.93, 17.779], [7.1, 5.508, 19.831], [0.05, 0.001, 22.035], [0.253, 8.068, 19.022], [2.351, 4.768, 13.708], [0.045, 3.817, 23.559], [5.296, 9.381, 21.746], [1.76, 1.513, 19.384], [5.318, 1.49, 19.513], [5.376, 6.723, 19.389], [10.35, 9.737, 17.637], [7.223, 4.239, 17.935], [7.09, 7.986, 19.799], [0.048, 6.627, 23.502], [3.548, 1.377, 23.508], [1.798, 4.13, 21.744], [6.972, 9.38, 18.379], [3.7, 9.533, 17.969], [8.799, 9.385, 21.742], [1.799, 1.404, 21.554], [8.8, 6.656, 21.548], [8.797, 2.664, 23.129], [0.048, 9.068, 23.56], [8.836, 1.703, 19.483], [7.044, 3.815, 23.555], [5.294, 1.402, 21.548], [7.048, 1.375, 23.499], [8.862, 6.931, 19.336], [1.761, 6.862, 19.494], [5.297, 6.653, 21.55], [5.75, 0.384, 12.931], [5.295, 2.665, 23.129], [8.796, 4.134, 21.741], [8.802, 1.405, 21.546], [0.046, 5.25, 22.034], [1.8, 6.652, 21.55], [7.047, 10.499, 22.033], [10.379, 0.28, 19.661], [3.547, 3.818, 23.561], [1.802, 10.488, 18.019], [7.046, 5.25, 22.034], [3.547, 10.5, 22.039], [0.01, 5.565, 19.874], [0.63, 8.883, 15.997], [2.186, 6.826, 15.519], [3.597, 5.541, 19.894], [3.568, 0.255, 19.885], [1.8, 9.379, 21.742], [8.798, 7.917, 23.13], [7.056, 0.23, 19.965], [3.547, 6.626, 23.506], [0.047, 1.376, 23.505], [5.294, 4.132, 21.739], [3.355, 8.013, 19.234], [7.048, 9.066, 23.559], [5.358, 0.273, 17.9], [3.504, 4.192, 16.171], [8.821, 5.518, 17.874], [5.372, 5.175, 17.969], [9.953, 4.138, 14.206], [0.032, 2.802, 19.754], [0.415, 4.338, 16.102], [4.088, 5.959, 13.224], [10.063, 0.946, 16.21], [0.056, 10.423, 14.221], [6.924, 2.757, 19.288], [1.803, 2.805, 13.291], [1.336, 6.437, 11.928], [2.041, 5.026, 15.442], [8.656, 8.432, 17.803], [8.322, 0.448, 17.829], [7.538, 0.48, 15.012], [5.315, 2.896, 14.903], [8.384, 1.549, 16.297]]}, "structure_after_r2SCAN": {"cell_angstrom": [10.5, 10.5, 29.0], "elements": "O O O O O O O O O Si O O Si Si O Si Si Si O O O O O O O Si O O O O O Si O O O O O O O O O O Si Si Si O Si O O O Si O O O Si Si O O Si Si Si O Si O Si Si O O Si O Si Si O Hf O O Hf Hf Hf O O Hf Hf O O O O Hf O O O O Hf Hf Hf Hf Hf O O O O Hf Hf O O O Hf O Hf O O O Hf Hf O O Hf O O Hf O Hf O O O Hf Hf O O O O O O Hf O O O O O O O O O O Ag O O Ag O Ag O Ag Ag Ti O O O Ag Ti", "tags": "011011101101010001010010001001110010000111001101111111010001000001001111211122121221111211221111112221122222122211212222221212211111221222121111111111111111111", "positions_angstrom": [[2.528, 2.356, 7.977], [4.264, 9.133, 9.518], [9.547, 0.43, 10.627], [9.384, 2.866, 5.704], [1.282, 1.942, 10.203], [10.15, 5.326, 12.502], [7.898, 9.267, 12.856], [5.701, 1.542, 8.362], [4.764, 1.724, 10.8], [3.339, 7.764, 9.599], [9.777, 0.232, 5.974], [2.662, 7.934, 11.095], [1.121, 2.605, 8.751], [7.277, 0.203, 13.364], [4.651, 5.591, 5.434], [5.046, 5.304, 8.588], [5.757, 1.38, 6.749], [8.724, 9.855, 9.809], [10.267, 6.33, 7.789], [7.772, 4.183, 12.104], [6.161, 8.542, 8.092], [0.676, 4.146, 8.594], [2.027, 8.688, 13.582], [8.3, 8.687, 6.422], [2.06, 7.514, 8.575], [2.782, 2.344, 6.358], [3.428, 10.302, 12.048], [6.246, 7.569, 5.649], [6.214, 5.723, 7.556], [7.114, 10.206, 9.726], [8.843, 8.444, 10.59], [8.817, 5.388, 11.644], [2.756, 3.814, 5.67], [6.211, 10.37, 6.275], [7.257, 2.346, 10.313], [10.495, 1.789, 7.909], [9.468, 9.701, 8.428], [2.093, 6.323, 6.265], [4.251, 1.66, 6.136], [4.526, 7.959, 13.032], [9.695, 2.803, 11.324], [6.267, 8.16, 10.875], [6.706, 8.83, 6.595], [8.045, 3.649, 6.29], [3.279, 8.744, 12.479], [4.12, 2.098, 13.349], [3.29, 5.213, 6.253], [3.322, 8.878, 15.972], [0.656, 0.912, 12.616], [4.433, 6.536, 9.502], [4.495, 1.014, 12.257], [5.454, 4.009, 9.472], [7.98, 1.575, 12.809], [7.93, 6.65, 12.172], [1.117, 7.121, 7.303], [8.109, 2.681, 11.622], [1.428, 1.684, 5.709], [7.371, 4.934, 5.462], [9.78, 4.975, 8.556], [0.12, 1.461, 11.239], [6.162, 5.963, 5.951], [6.855, 2.518, 6.314], [9.676, 9.382, 6.857], [8.59, 4.231, 7.73], [10.389, 1.69, 6.278], [5.914, 9.066, 9.581], [3.717, 4.89, 7.783], [0.492, 8.458, 6.612], [2.097, 8.22, 15.154], [9.134, 5.344, 10.017], [5.749, 2.416, 9.728], [7.677, 8.132, 11.679], [3.691, 8.843, 23.37], [3.564, 4.098, 17.902], [3.959, 2.503, 19.089], [5.56, 7.955, 17.708], [1.942, 2.442, 22.94], [1.943, 7.692, 22.938], [0.263, 4.006, 17.919], [7.194, 6.402, 23.306], [1.914, 2.766, 17.793], [3.691, 5.028, 21.84], [5.442, 7.691, 22.938], [7.245, 2.954, 16.061], [1.949, 5.362, 17.777], [9.149, 2.721, 17.612], [7.239, 5.278, 19.653], [0.196, -0.222, 21.839], [0.393, 7.848, 18.849], [2.386, 4.551, 13.465], [0.19, 3.593, 23.364], [5.441, 9.158, 21.55], [1.924, 1.319, 19.18], [5.466, 1.267, 19.311], [5.507, 6.499, 19.186], [10.468, 9.559, 17.454], [7.371, 4.038, 17.744], [7.227, 7.756, 19.593], [0.193, 6.404, 23.306], [3.694, 1.153, 23.312], [1.943, 3.907, 21.548], [7.112, 9.159, 18.172], [3.837, 9.313, 17.793], [8.945, 9.162, 21.546], [1.944, 1.18, 21.358], [8.946, 6.433, 21.352], [8.942, 2.44, 22.933], [0.193, 8.845, 23.364], [8.991, 1.494, 19.3], [7.19, 3.591, 23.359], [5.439, 1.179, 21.352], [7.194, 1.152, 23.303], [9.016, 6.726, 19.138], [1.896, 6.639, 19.303], [5.442, 6.43, 21.355], [5.813, 0.205, 12.763], [5.441, 2.441, 22.933], [8.942, 3.91, 21.545], [8.948, 1.182, 21.35], [0.192, 5.027, 21.838], [1.945, 6.429, 21.355], [7.193, 10.275, 21.837], [10.518, 0.06, 19.493], [3.692, 3.594, 23.366], [1.938, 10.297, 17.841], [7.191, 5.027, 21.838], [3.692, 10.276, 21.844], [0.157, 5.344, 19.69], [0.686, 8.669, 15.853], [2.2, 6.632, 15.268], [3.735, 5.308, 19.701], [3.722, 0.026, 19.704], [1.945, 9.156, 21.546], [8.944, 7.694, 22.934], [7.192, -0.008, 19.773], [3.692, 6.402, 23.31], [0.193, 1.152, 23.31], [5.44, 3.908, 21.544], [3.496, 7.79, 19.058], [7.193, 8.843, 23.363], [5.494, 0.054, 17.705], [3.602, 4.049, 15.951], [8.959, 5.323, 17.692], [5.515, 4.966, 17.776], [9.975, 3.683, 14.007], [0.198, 2.58, 19.56], [0.507, 4.143, 15.9], [4.021, 5.902, 13.042], [10.181, 0.722, 15.96], [-0.245, 9.811, 13.846], [7.063, 2.528, 19.087], [1.905, 2.459, 13.339], [1.339, 6.368, 11.876], [2.113, 4.822, 15.18], [8.802, 8.229, 17.626], [8.489, 0.246, 17.66], [7.532, 0.3, 14.964], [5.504, 2.793, 14.795], [8.548, 1.37, 16.127]]}, "run_times": ["melt and quench of 2 cells with the learned potential PET-MAD, 64 runs (159 atoms): 2,038 to 5,096 s each on 4 vCPUs (AMD EPYC, Intel Xeon).", "r²SCAN relaxation, 122 runs (159 atoms): 91 to 1,051 s each on 16 vCPUs (AMD EPYC, Intel Xeon).", "HSE06 single point, 4 runs (159 atoms): 439 to 852 s each on 16 vCPUs (AMD EPYC, Intel Xeon)."]}